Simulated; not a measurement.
{"formula": "Mg2WIr5B2", "space_group": "P4/mbm", "property": "Bader charges", "method": {"name": "r²SCAN, with Bader's analysis of the density", "program": "our DFT code", "known_error": "In our tests on over 100 crystals, our DFT code's and VASP's mean charges of an element differed by 0.01 e in the median, and by about 0.3 e at most, in perchlorates, where our DFT code's match a calculation with all the electrons."}, "notes": ["Sites are numbered by element in the order of the structure's list, and are given only where an element's atoms differ by 0.05 e or more.", "A Bader charge is not an oxidation state: in a salt it's usually smaller, and in an alloy it also counts how the atoms share the space.", "Our own script averages the atoms' charges, and gives any maximum of the density on a bond between two like atoms of a non-metal or metalloid to those atoms.", "Electrons between the atoms, as in an electride, count as an atom's unless the density has a maximum there.", "The values leave out spin–orbit coupling."], "values": {"mean_charges_e": {"Mg": 1.67, "W": 1.01, "Ir": -0.92, "B": 0.12}, "charges_of_unlike_sites_e": {"Ir1": -0.77, "Ir2": -0.95}, "mean_basin_volumes_Å3": {"Mg": 5.2, "W": 13.3, "Ir": 19.5, "B": 6.3}}, "structure": {"cell": {"a": 9.613, "c": 2.899}, "sites": [["Mg", "4g", 0.1778, 0.6778, 0], ["W", "2a", 0, 0, 0], ["Ir", "2c", 0, 0.5, 0.5], ["Ir", "8j", 0.0715, 0.2209, 0.5], ["B", "4g", 0.379, 0.879, 0]], "relaxed_in": "r²SCAN", "starting_structure": "a calculated one from the Alexandria database"}, "ground_state": {"method": "r²SCAN", "program": "our DFT code", "energy_above_hull_meV_per_atom": 26, "magnetic_order": "none"}, "run_times": {"this_property": ["Our DFT code, r²SCAN single point with Bader charges (20 atoms, 324 k-points): 31 s on 16 vCPUs (Intel Xeon)."]}}